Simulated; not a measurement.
{"formula": "CsCl", "space_group": "Pm-3m", "property": "the optical frequencies, with the atoms that move in each", "method": {"name": "lattice dynamics at Γ, starting from the crystal as relaxed in HSE06+D3", "program": "our DFT code", "run_in": "HSE06+D3", "as_run": ["Our DFT code calculated the vibrations at Γ by perturbation theory in HSE06+D3, for the relaxed crystal."], "in_general": "The harmonic frequencies at the zone centre of the primitive cell are calculated in the ground state's own method and magnetic order, for a metal or an insulator. They leave out the longitudinal shift, anharmonicity and the rest of the zone, so they can't show that a crystal is stable. Against 15 or more crystals' measurements, r²SCAN's and HSE06's highest frequency was typically 2 or 3% off, more if soft. Our DFT code gives the force constants, or VASP the forces on displaced atoms, from which our own scripts take them. The scripts impose the crystal's symmetry and the acoustic sum rule, and find the modes."}, "notes": ["Our DFT code calculated the vibrations at Γ by perturbation theory in HSE06+D3, for the relaxed crystal."], "values": {"lowest_optical_vibration_at_Γ_in_cm⁻¹": 102, "highest_vibration_at_Γ_without_the_longitudinal_shift_in_cm⁻¹": 102}, "structure": {"cell": {"a": 4.069}, "sites": [["Cs", "1a", 0, 0, 0], ["Cl", "1b", 0.5, 0.5, 0.5]], "relaxed_in": "HSE06+D3", "starting_structure": "a measured one from the Crystallography Open Database"}, "notes_on_the_results": {"notes": ["Optical vibrations at Γ in cm⁻¹: 102 (×3). Its kinetic energy is 79% Cl and 21% Cs. In a polar crystal these are the transverse frequencies.", "Each element's frequency in cm⁻¹, if one of its atoms moved in every primitive cell, all in step, with the other atoms held, as a root mean square over sites and directions: Cs 47 and Cl 90. The root mean square of all the frequencies at Γ, with the three acoustic ones as zero, is 72 cm⁻¹."]}, "run_times": {"this_calculation": ["Our DFT code, HSE06+D3 DFPT Γ-point phonons with their ground state (2 atoms, 128 k-points): 25 s on 16 vCPUs (Intel Xeon)."]}}